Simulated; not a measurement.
{"series": "Ions by the loss of NO from MoCp(CO)ₙ(NO), in the gas", "what_changes": "the number of CO ligands, n", "about": "These values are gathered from the members' own records, and the series may have further members that aren't given here. A pair of members is compared in the methods that have both. The methods disagree on it if two put it in opposite orders, each by more than any stated margin, and it's otherwise too close to tell if one is within that margin. Signs are counted likewise. A percentage is null where the mean size is within the margin. Agreement between methods doesn't show that they're right.", "quantities": [{"quantity": "the threshold at 0 K of dissociative attachment, with the electron on what is lost, in eV", "methods_and_checks": ["A threshold is the least energy that an electron has to bring for the parts at rest, with no barrier or resonance calculated, and a negative one means that the step gives out energy. Single points in PySCF, in a triple-zeta basis with diffuse functions (quadruple zeta for CCSD(T)), on ωB97X-D3(BJ) structures, with a shared spin–orbit shift and, unless the value is vertical, zero-point energy. A member may never have been made. Each ion has the lowest form that any start reached. Other isomers weren't searched for, and may lie lower. Thresholds of attachment aren't checked against measurements."], "members": [{"member": "e⁻ + MoCp(NO) → MoCp + NO⁻", "note": "The methods disagree on the spin of MoCp(NO): the singlet is lower in B2GP-PLYP-D3(BJ), by up to 0.89 eV. The relaxed MoCp(NO) is taken as the triplet in every method. ωB97M-V is 0.55 eV from CCSD(T) for this value, so the main value is unsure. Its own record has more doubts.", "ωB97M-V": 3.01, "PBE0-D3(BJ)": 3.3, "r²SCAN-D4": 3.47, "B2GP-PLYP-D3(BJ)": 3.19, "CCSD(T)": 3.56}, {"member": "e⁻ + MoCp(CO)(NO) → MoCp(CO) + NO⁻", "note": "The sextet of MoCp(CO) lies too close to its doublet to be sure of its spin. In the reference determinant of B2GP-PLYP-D3(BJ), MoCp(CO) is a mixture of spins (⟨S²⟩ is 0.91, against 0.75 for a pure doublet), which makes B2GP-PLYP-D3(BJ) less sure.", "ωB97M-V": 2.88, "PBE0-D3(BJ)": 3.13, "r²SCAN-D4": 3.43, "B2GP-PLYP-D3(BJ)": 3.84}, {"member": "e⁻ + MoCp(CO)2(NO) → MoCp(CO)2 + NO⁻", "ωB97M-V": 2.98, "PBE0-D3(BJ)": 3.25, "r²SCAN-D4": 3.49, "B2GP-PLYP-D3(BJ)": 3.95}], "agreement": {"margin": 0.05, "all methods": {"on_each_member's_sign": {"agree": 3, "disagree": 0}, "on_each_pair's_order": {"agree": 1, "disagree": 1, "too_close_to_tell": 1}}, "PBE0-D3(BJ) against ωB97M-V": {"on_each_member's_sign": {"agree": 3, "disagree": 0}, "on_each_pair's_order": {"agree": 2, "disagree": 0, "too_close_to_tell": 1}, "mean_difference": 0.27, "mean_absolute_difference_as_percent_of_the_mean_size": 9.1, "mean_absolute_difference_in_changes_between_members_as_percent_of_their_mean_size": 30.8}, "r²SCAN-D4 against ωB97M-V": {"on_each_member's_sign": {"agree": 3, "disagree": 0}, "on_each_pair's_order": {"agree": 1, "disagree": 0, "too_close_to_tell": 2}, "mean_difference": 0.507, "mean_absolute_difference_as_percent_of_the_mean_size": 17.1, "mean_absolute_difference_in_changes_between_members_as_percent_of_their_mean_size": 69.2}, "B2GP-PLYP-D3(BJ) against ωB97M-V": {"on_each_member's_sign": {"agree": 3, "disagree": 0}, "on_each_pair's_order": {"agree": 1, "disagree": 1, "too_close_to_tell": 1}, "mean_difference": 0.703, "mean_absolute_difference_as_percent_of_the_mean_size": 23.8, "mean_absolute_difference_in_changes_between_members_as_percent_of_their_mean_size": 607.7}}}, {"quantity": "the threshold at 0 K of dissociative ionisation, in eV", "methods_and_checks": ["A threshold is the least energy that an electron has to bring for the parts at rest, with no barrier or resonance calculated, and a negative one means that the step gives out energy. Single points in PySCF, in a triple-zeta basis with diffuse functions (quadruple zeta for CCSD(T)), on ωB97X-D3(BJ) structures, with a shared spin–orbit shift and, unless the value is vertical, zero-point energy. A member may never have been made. Each ion has the lowest form that any start reached. Other isomers weren't searched for, and may lie lower. The check that follows covers only the members that are marked as within it. On 16 measured thresholds of dissociative ionisation (of halomethanes, three hydrides and three carbonyls), ωB97M-V is off by a mean of 0.25 eV (2.1%), which passes the limit of 3% that was set beforehand, as do its trends."], "members": [{"member": "e⁻ + MoCp(NO) → MoCp⁺ + NO + 2 e⁻", "note": "The methods disagree on the spin of MoCp(NO): the singlet is lower in B2GP-PLYP-D3(BJ), by up to 0.89 eV. The relaxed MoCp(NO) is taken as the triplet in every method. ωB97M-V is 0.47 eV from CCSD(T) for this value, so the main value is unsure. Its own record has more doubts.", "ωB97M-V": 8.87, "PBE0-D3(BJ)": 9.29, "r²SCAN-D4": 9.7, "B2GP-PLYP-D3(BJ)": 8.88, "CCSD(T)": 9.34}, {"member": "e⁻ + MoCp(CO)(NO) → MoCp(CO)⁺ + NO + 2 e⁻", "note": "ωB97M-V lies 0.39 eV outside the other functionals' range for this value, so the main value is unsure. In smaller compounds of transition metals where it did so, CCSD(T) usually lay towards the others.", "ωB97M-V": 9.34, "PBE0-D3(BJ)": 9.74, "r²SCAN-D4": 10.18, "B2GP-PLYP-D3(BJ)": 10.38}, {"member": "e⁻ + MoCp(CO)2(NO) → MoCp(CO)2⁺ + NO + 2 e⁻", "note": "ωB97M-V lies 0.51 eV outside the other functionals' range for this value, so the main value is unsure. In smaller compounds of transition metals where it did so, CCSD(T) usually lay towards the others. The singlet of MoCp(CO)2⁺ lies too close to its triplet to be sure of its spin.", "ωB97M-V": 9.87, "PBE0-D3(BJ)": 10.37, "r²SCAN-D4": 10.8, "B2GP-PLYP-D3(BJ)": 11.05}], "agreement": {"margin": 0.05, "all methods": {"on_each_member's_sign": {"agree": 3, "disagree": 0}, "on_each_pair's_order": {"agree": 3, "disagree": 0}}, "PBE0-D3(BJ) against ωB97M-V": {"on_each_member's_sign": {"agree": 3, "disagree": 0}, "on_each_pair's_order": {"agree": 3, "disagree": 0}, "mean_difference": 0.44, "mean_absolute_difference_as_percent_of_the_mean_size": 4.7, "mean_absolute_difference_in_changes_between_members_as_percent_of_their_mean_size": 10.0}, "r²SCAN-D4 against ωB97M-V": {"on_each_member's_sign": {"agree": 3, "disagree": 0}, "on_each_pair's_order": {"agree": 3, "disagree": 0}, "mean_difference": 0.867, "mean_absolute_difference_as_percent_of_the_mean_size": 9.3, "mean_absolute_difference_in_changes_between_members_as_percent_of_their_mean_size": 10.0}, "B2GP-PLYP-D3(BJ) against ωB97M-V": {"on_each_member's_sign": {"agree": 3, "disagree": 0}, "on_each_pair's_order": {"agree": 3, "disagree": 0}, "mean_difference": 0.743, "mean_absolute_difference_as_percent_of_the_mean_size": 7.9, "mean_absolute_difference_in_changes_between_members_as_percent_of_their_mean_size": 117.0}}}, {"quantity": "the threshold at 0 K of dissociative attachment, with the electron on what remains, in eV", "methods_and_checks": ["A threshold is the least energy that an electron has to bring for the parts at rest, with no barrier or resonance calculated, and a negative one means that the step gives out energy. Single points in PySCF, in a triple-zeta basis with diffuse functions (quadruple zeta for CCSD(T)), on ωB97X-D3(BJ) structures, with a shared spin–orbit shift and, unless the value is vertical, zero-point energy. A member may never have been made. Each ion has the lowest form that any start reached. Other isomers weren't searched for, and may lie lower. Thresholds of attachment aren't checked against measurements."], "members": [{"member": "e⁻ + MoCp(NO) → MoCp⁻ + NO", "note": "The methods disagree on the spin of MoCp(NO): the singlet is lower in B2GP-PLYP-D3(BJ), by up to 0.89 eV. The relaxed MoCp(NO) is taken as the triplet in every method. CCSD(T) is unsure, since its triples move it by 0.74 eV for this value. Its own record has more doubts.", "ωB97M-V": 2.18, "PBE0-D3(BJ)": 2.53, "r²SCAN-D4": 2.71, "B2GP-PLYP-D3(BJ)": 2.3, "CCSD(T)": 2.45}, {"member": "e⁻ + MoCp(CO)(NO) → MoCp(CO)⁻ + NO", "note": "The methods disagree on the spin of MoCp(CO)⁻: the singlet is lower in B2GP-PLYP-D3(BJ), by up to 0.10 eV. The relaxed MoCp(CO)⁻ is taken as the quintet in every method. ωB97M-V lies 0.33 eV outside the other functionals' range for this value, so the main value is unsure. In smaller compounds of transition metals where it did so, CCSD(T) usually lay towards the others. Its own record has more doubts.", "ωB97M-V": 2.22, "PBE0-D3(BJ)": 2.55, "r²SCAN-D4": 2.82, "B2GP-PLYP-D3(BJ)": 3.26}, {"member": "e⁻ + MoCp(CO)2(NO) → MoCp(CO)2⁻ + NO", "ωB97M-V": 1.63, "PBE0-D3(BJ)": 1.87, "r²SCAN-D4": 2.14, "B2GP-PLYP-D3(BJ)": 2.15}], "agreement": {"margin": 0.05, "all methods": {"on_each_member's_sign": {"agree": 3, "disagree": 0}, "on_each_pair's_order": {"agree": 2, "disagree": 0, "too_close_to_tell": 1}}, "PBE0-D3(BJ) against ωB97M-V": {"on_each_member's_sign": {"agree": 3, "disagree": 0}, "on_each_pair's_order": {"agree": 2, "disagree": 0, "too_close_to_tell": 1}, "mean_difference": 0.307, "mean_absolute_difference_as_percent_of_the_mean_size": 15.3, "mean_absolute_difference_in_changes_between_members_as_percent_of_their_mean_size": 18.6}, "r²SCAN-D4 against ωB97M-V": {"on_each_member's_sign": {"agree": 3, "disagree": 0}, "on_each_pair's_order": {"agree": 2, "disagree": 0, "too_close_to_tell": 1}, "mean_difference": 0.547, "mean_absolute_difference_as_percent_of_the_mean_size": 27.2, "mean_absolute_difference_in_changes_between_members_as_percent_of_their_mean_size": 15.3}, "B2GP-PLYP-D3(BJ) against ωB97M-V": {"on_each_member's_sign": {"agree": 3, "disagree": 0}, "on_each_pair's_order": {"agree": 2, "disagree": 0, "too_close_to_tell": 1}, "mean_difference": 0.56, "mean_absolute_difference_as_percent_of_the_mean_size": 27.9, "mean_absolute_difference_in_changes_between_members_as_percent_of_their_mean_size": 155.9}}}]}